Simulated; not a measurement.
{"formula": "Bi14MoO24", "space_group": "P1", "property": "large polarons", "method": {"name": "r²SCAN, by Fröhlich's model and Feynman's solution of it, from the band masses, the Born charges and the vibrations at Γ", "program": "dft", "known_error": "In our tests on six simple semiconductors and halides, the electrons' coupling lay within 20% of the value that follows from measurements in five (listed by Devreese, arXiv:cond-mat/0004497) and was half of it in CuCl (whose measured phonon we took from memory), and holes, edges of d or f bands and compounds of Pb, Bi or Po weren't tested."}, "notes": ["Spin–orbit coupling is left out. Where an edge is made of the levels of Bi, other than s levels, it can change that carrier's mass severalfold, and the other values change with the mass.", "Masses are in electron masses, at the polar phonons' energy from each band edge, and α is the Fröhlich coupling. The model leaves out short-range forces, which can trap a carrier whatever its α.", "Here k is in the reciprocal vectors of the cell that is given.", "The remaining notes are on the crystal's structure and ground state.", "With spin–orbit coupling a gap in r²SCAN is usually too narrow, so it needn't be nearer the real one than the gap without."], "caution": "Some of these results are doubtful; see the notes after them.", "values": {"electron_frohlich_coupling": null, "electron_polaron_binding_meV": null, "electron_polaron_mass_m_e": null, "hole_frohlich_coupling": 6.02, "hole_polaron_binding_meV": null, "hole_polaron_mass_m_e": null, "mean_longitudinal_polar_phonon_meV": 43}, "structure": {"cell": {"a": 8.767, "b": 8.793, "c": 10.585, "alpha": 65.77, "beta": 65.8, "gamma": 89.85}, "sites": [["Bi", "1a", 0, 0, 0], ["Bi", "1a", 0.0249, 0.4947, 0.6617], ["Bi", "1a", 0.1157, 0.9342, 0.3539], ["Bi", "1a", 0.1979, 0.4081, 0.9973], ["Bi", "1a", 0.25, 0.8349, 0.6611], ["Bi", "1a", 0.3368, 0.339, 0.3229], ["Bi", "1a", 0.4061, 0.8055, 0.0034], ["Bi", "1a", 0.5345, 0.7504, 0.318], ["Bi", "1a", 0.5992, 0.2128, -0.0007], ["Bi", "1a", 0.6788, 0.7156, 0.6681], ["Bi", "1a", 0.745, 0.1459, 0.3212], ["Bi", "1a", 0.8145, 0.6225, 0.9784], ["Bi", "1a", 0.9042, 0.0591, 0.6675], ["Bi", "1a", 0.942, 0.5545, 0.3175], ["Mo", "1a", 0.4839, 0.3031, 0.6315], ["O", "1a", 0.0099, 0.8743, 0.8229], ["O", "1a", 0.0727, 0.5807, 0.816], ["O", "1a", 0.0896, 0.399, 0.4183], ["O", "1a", 0.1386, 0.7688, 0.1698], ["O", "1a", 0.1646, 0.0316, 0.5088], ["O", "1a", 0.226, 0.7328, 0.5081], ["O", "1a", 0.2713, 0.209, 0.6973], ["O", "1a", 0.2882, 0.2733, 0.1709], ["O", "1a", 0.3545, 0.6484, 0.9067], ["O", "1a", 0.4717, 0.9462, 0.1619], ["O", "1a", 0.4674, 0.6065, 0.1565], ["O", "1a", 0.4873, 0.4663, 0.6887], ["O", "1a", 0.581, 0.3951, 0.4268], ["O", "1a", 0.5886, 0.9032, 0.4164], ["O", "1a", 0.5984, 0.1497, 0.7002], ["O", "1a", 0.645, 0.2733, 0.1527], ["O", "1a", 0.711, 0.8171, 0.8247], ["O", "1a", 0.769, 0.516, 0.8177], ["O", "1a", 0.7994, 0.7841, 0.1472], ["O", "1a", 0.8468, 0.1549, 0.9057], ["O", "1a", 0.8663, 0.9766, 0.5079], ["O", "1a", 0.9229, 0.6742, 0.5084], ["O", "1a", 0.9603, 0.0917, 0.1755], ["O", "1a", 0.9832, 0.4619, 0.1449]], "relaxed_in": "r²SCAN", "starting_structure": "a calculated one from the Materials Project"}, "ground_state": {"method": "r²SCAN", "program": "dft", "energy_above_hull_meV_per_atom": 0, "magnetic_order": "none"}, "notes_on_the_results": {"notes": ["ε∞ is 5.18 and ε₀ is 25.9, and 1/ε∞ − 1/ε₀, as a mean over directions, is 0.154. The longitudinal polar modes that screen most lie between 17 and 82 meV. One mean stands for them only roughly.", "Electrons, at the zone-boundary point k = (0.5, −0.5, 0): the conductivity mass is 1.1, and α uses ⟨√m⟩² = 1.2. Summed over the polar modes, α is 3.15, and with a mean phonon of 43 meV the length √(ħ/2mω) is 8.7 Å. The polaron is bound by 141 meV, and its mass is 2.4. With the band's anisotropy, the coupling adds to the polaron's mass, to first order, as α = 3.61 would in a round band. By direction and band, the masses run from about 0.60 to 3.5 or more, so one mass stands for them only roughly. None of these numbers for the electrons counts as a value, since in r²SCAN another valley at Γ, or a flat stretch of the band, lies within 0.05 eV of their edge, and the model leaves that out.", "Holes, at a point near k = (0.01, 0.02, 0.24): the conductivity mass is 4.9, and α uses ⟨√m⟩² = 4.3. Summed over the polar modes, α is 6.02, and with a mean phonon of 43 meV the length √(ħ/2mω) is 4.5 Å. The polaron is bound by 290 meV, and its mass is 47. With the band's anisotropy, the coupling adds to the polaron's mass, to first order, as α = 7.25 would in a round band. By direction and band, the masses run from about 2.4 to 20 or more, so one mass stands for them only roughly. The polaron's binding and mass count as no value, since so strongly coupled a carrier may well trap itself and hop, which a large polaron's model doesn't describe.", "Each band within 0.12 eV of an edge is calculated out to 0.4 Å⁻¹ from it, and interpolated smoothly between the calculated directions. The conductivity mass is from the carriers' mean squared speed in those bands, by Boltzmann's weights. Their kT is set to two fifths of the phonons' energy, so that a parabolic band's current would be carried at that energy.", "For the coupling and the range of masses, a band is taken as a parabola in each direction, which understates α and the polaron's mass where it flattens further out. Where it doesn't reach the phonons' energy, the parabola is fitted where it comes nearest to that, and is rough. In the coupling, a split-off band counts by its Boltzmann factor at 300 K, or is left out if it's over 0.04 eV away and flat in some direction. A polaron's mass is the conductivity mass times the factor that Feynman's whole solution gives for the ellipsoid that best fits its band.", "The lowest vibration at Γ, at 23 cm⁻¹, is too near zero to tell whether the crystal would distort.", "The remaining notes are on the crystal's structure and ground state.", "The ground state's band edges weren't searched for again with spin–orbit coupling, so its gap with that may be too wide.", "Without spin–orbit coupling, a wide gap in r²SCAN of an oxide of Bi is typically within about 10% of the measured edge of absorption."]}, "run_times": {"this_property": ["r²SCAN DFPT Γ-point phonons, permittivity and Born charges with their ground state (39 atoms, 3×3×3 k-mesh, further k-points of its own for the field's response): 16 min on 16 vCPUs (Intel Xeon).", "r²SCAN single point with band energies, 2 runs (39 atoms, 3×3×3 k-mesh): 56 s (bands at 22 k-points) and 1.8 min (bands at 189 k-points) on 16 vCPUs.", "r²SCAN single point with band energies, 3 runs (39 atoms, 3×3×3 k-mesh): from 4 s (bands at 15 k-points) to 12 s (bands at 392 k-points) on one H100 GPU, summing to 20 s.", "Together these used 5.1 vCPU-hours and 20 s of an H100."]}}